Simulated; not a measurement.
{"material": "amorphous Al₇₄Sr₂₆ oxide", "family": "amorphous high-κ oxides", "design": {"base": "Al", "second": "Sr", "second_percent": 26, "third": null, "third_percent": 0, "fourth": null, "fourth_percent": 0, "nitrogen": 0}, "nominal_atomic_percent": {"Al": 31.22, "O": 57.81, "Sr": 10.97}, "method": "One cell of this glass, which learned potentials quenched from the melt and DFT then relaxed. One cell's values scatter about the glass's. Springs kept the hot anions from pairing. So fast a quench leaves more disorder than a real glass has, and the composition may really crystallise or unmix. VASP then calculated the cells in r²SCAN+rVV10 at one k-point, without spin. A cell counts as relaxed if no force is over 0.15 eV/Å. A learned potential proposes how the ions follow a strain or a field, and directions in which it slides are pinned. That can leave one cell's modulus a fifth too high. The moduli are Voigt's averages, an upper bound. Neighbours are counted within 1.32 times the cation's usual distance to its three nearest anions, and their means are over the cations. The mean bond length averages each kind of bond's median. The formation energy is from the elements' crystals and molecules, whose runs had their own cutoff and k-meshes, with no correction. The electrons' responses are plain r²SCAN's. The spectrum is of independent electrons on a finer mesh, with the empty bands raised by HSE06's shift. Tauc's line is fitted where α is 30,000 to 200,000 per cm, and no gap is given where it ends well below the cells' lowest transitions. The index is at 633 nm, from ε∞ in a finite field, with that spectrum's dispersion.", "check_against_measurements": {"summary": "Against measurements on dense films and bulk glasses of oxides and oxynitrides, this method's mean error, and its root-mean-square error in a change, were: density 1% low and 5% (45 cases); Young's modulus 18% low and 21% (29 cases); index 1% high and 3% (34 cases); dielectric constant κ 3% low and 37% (76 cases); Tauc gap 13% low and 23% (31 cases, and 1 with no value). Over amorphous materials of all sorts, they were 1% high and 2% for 50 bond lengths, and 1% high and 13% for 53 coordination numbers. No formation energy or thermal conductivity was compared.", "properties": {"density": {"bar": "met", "least_change_taken_as_resolved": "12%"}, "Young's modulus": {"bar": "missed, with an error in a change of 21% (23% among films), against a bar of 11% and 64% for predicting no change", "least_change_taken_as_resolved": "26%"}, "refractive index": {"bar": "missed, with an error in a change of 4.1% among films, against a bar of 3.5% and 19% for predicting no change", "least_change_taken_as_resolved": "7%"}, "dielectric constant κ": {"bar": "missed, with an error in a change of 37% (45% among films), against a bar of 15% and 90% for predicting no change", "least_change_taken_as_resolved": "57%"}, "Tauc gap": {"bar": "missed, with an error in a change of 23%, against a bar of 9% and 39% for predicting no change", "least_change_taken_as_resolved": "26%"}, "mean bond length": {"bar": "missed, with an error in a change of 2.7% among films, against a bar of 2% and 22% for predicting no change", "least_change_taken_as_resolved": "4%"}, "mean coordination number": {"bar": "missed, with an error in a change of 13% (15% among films), against a bar of 10% and 69% for predicting no change", "least_change_taken_as_resolved": "17%"}}}, "atoms_in_the_cell": {"Al": 32, "O": 59, "Sr": 11}, "density_g_per_cm3": 3.371, "youngs_modulus_gpa": 86.541, "mean_coordination": 4.744, "mean_bond_length_angstrom": 2.063, "formation_energy_ev_per_atom": -3.256, "static_dielectric_constant": 10.219, "refractive_index": 1.663, "tauc_gap_ev": 5.371, "bulk_modulus_gpa": 74.234, "shear_modulus_gpa": 33.14, "electronic_dielectric_constant": 2.719, "hse06_gap_between_levels_at_gamma_ev": 4.968, "failures": [], "structure_from_the_learned_potential": {"cubic_cell_side_angstrom": 11.102, "positions_angstrom": {"Al": [[2.024, 2.653, 6.962], [4.684, 6.411, 5.739], [4.642, 7.99, 3.167], [4.961, 10.937, 2.775], [5.043, 3.262, 5.936], [2.177, 10.041, 2.962], [10.507, 1.844, 0.475], [11.101, 3.482, 3.412], [0.484, 0.744, 5.201], [10.476, 4.928, 9.269], [8.915, 0.249, 6.168], [9.38, 7.569, 7.799], [6.774, 7.358, 9.758], [3.051, 4.318, 4.372], [10.043, 3.147, 6.874], [9.76, 6.561, 3.608], [4.399, 6.708, 8.783], [5.328, 9.773, 9.481], [8.49, 10.126, 8.878], [6.346, 0.798, 7.954], [8.653, 2.089, 9.571], [4.407, 5.001, 1.633], [2.111, 5.635, 10.564], [1.106, 8.714, 0.223], [1.764, 2.736, 9.942], [10.335, 9.767, 1.723], [10.828, 8.768, 5.592], [3.234, 0.003, 0.089], [9.45, 7.255, 0.301], [8.388, 4.523, 4.412], [6.071, 1.052, 5.054], [5.97, 2.998, 2.735]], "O": [[5.732, 2.657, 4.463], [11.031, 7.559, 4.298], [9.855, 6.732, 1.904], [8.682, 3.851, 5.984], [5.035, 10.729, 8.075], [4.884, 10.711, 10.857], [1.576, 4.169, 3.539], [0.961, 9.243, 1.975], [3.151, 5.92, 4.976], [9.823, 9.078, 8.589], [5.985, 1.209, 2.288], [7.076, 9.479, 9.641], [3.277, 3.209, 5.75], [9.632, 5.774, 10.502], [1.163, 8.804, 6.575], [5.843, 4.029, 1.211], [10.431, 0.339, 1.336], [9.276, 8.167, 6.161], [4.259, 6.632, 2.149], [1.552, 7.053, 0.297], [4.149, 3.876, 3.03], [0.008, 2.898, 1.762], [10.326, 10.522, 5.37], [1.56, 0.993, 6.599], [5.636, 9.325, 2.537], [0.36, 1.756, 10.116], [7.741, 10.865, 7.419], [7.692, 0.435, 4.921], [10.449, 6.153, 7.982], [8.9, 2.55, 0.155], [5.762, 5.705, 9.408], [6.931, 2.076, 9.055], [0.939, 4.393, 10.001], [7.678, 7.438, 0.178], [5.712, 1.806, 6.685], [9.897, 1.416, 6.962], [7.692, 3.491, 3.149], [3.189, 4.624, 0.426], [9.468, 3.516, 8.646], [10.047, 4.79, 3.758], [10.746, 2.096, 4.415], [1.605, 0.168, 3.985], [2.907, 1.758, 11.005], [4.856, 11.045, 4.534], [0.615, 3.713, 6.845], [5.502, 4.896, 6.239], [7.775, 7.132, 8.334], [5.047, 8.072, 9.684], [2.794, 2.798, 8.529], [2.001, 10.0, 10.547], [4.198, 7.305, 7.146], [10.388, 8.784, 0.178], [5.421, 7.55, 4.667], [3.096, 8.739, 3.638], [3.333, 10.982, 1.934], [8.114, 6.271, 4.197], [8.876, 9.65, 2.632], [9.149, 0.417, 9.646], [2.831, 6.087, 9.069]], "Sr": [[3.41, 9.732, 6.135], [7.525, 8.688, 4.537], [8.271, 4.723, 1.117], [4.886, 3.239, 10.099], [7.213, 9.889, 0.872], [2.355, 2.189, 2.216], [0.401, 10.892, 8.598], [7.419, 4.864, 7.789], [8.821, 1.22, 2.948], [1.562, 6.361, 6.953], [1.683, 6.764, 2.799]]}}, "structure_relaxed_by_dft": {"cubic_cell_side_angstrom": 11.093, "positions_angstrom": {"Al": [[2.027, 2.652, 6.955], [4.685, 6.414, 5.74], [4.642, 7.98, 3.164], [4.964, 10.923, 2.766], [5.037, 3.253, 5.943], [2.183, 10.027, 2.955], [10.498, 1.848, 0.468], [11.09, 3.482, 3.416], [0.492, 0.743, 5.187], [10.466, 4.923, 9.264], [8.903, 0.257, 6.169], [9.373, 7.56, 7.791], [6.767, 7.359, 9.759], [3.052, 4.32, 4.367], [10.035, 3.149, 6.875], [9.755, 6.562, 3.605], [4.398, 6.695, 8.779], [5.311, 9.752, 9.48], [8.475, 10.108, 8.87], [6.328, 0.785, 7.945], [8.648, 2.085, 9.551], [4.406, 4.991, 1.621], [2.111, 5.626, 10.547], [1.109, 8.709, 0.211], [1.766, 2.737, 9.937], [10.335, 9.765, 1.717], [10.817, 8.769, 5.589], [3.24, 0.011, 0.09], [9.445, 7.252, 0.302], [8.378, 4.528, 4.411], [6.062, 1.05, 5.04], [5.962, 2.997, 2.736]], "O": [[5.724, 2.659, 4.464], [11.027, 7.556, 4.3], [9.86, 6.734, 1.904], [8.682, 3.863, 5.985], [5.02, 10.7, 8.065], [4.893, 10.718, 10.848], [1.575, 4.168, 3.537], [0.968, 9.24, 1.961], [3.156, 5.924, 4.971], [9.814, 9.069, 8.579], [5.995, 1.204, 2.304], [7.06, 9.447, 9.629], [3.272, 3.207, 5.742], [9.622, 5.773, 10.493], [1.158, 8.804, 6.578], [5.839, 4.013, 1.202], [10.425, 0.345, 1.329], [9.268, 8.164, 6.153], [4.264, 6.62, 2.149], [1.549, 7.047, 0.282], [4.148, 3.874, 3.024], [0.0, 2.893, 1.767], [10.32, 10.525, 5.381], [1.559, 0.991, 6.586], [5.634, 9.311, 2.527], [0.359, 1.755, 10.1], [7.724, 10.844, 7.41], [7.689, 0.442, 4.914], [10.44, 6.144, 7.971], [8.895, 2.557, 0.143], [5.763, 5.697, 9.409], [6.924, 2.071, 9.035], [0.934, 4.388, 9.993], [7.672, 7.431, 0.19], [5.7, 1.789, 6.675], [9.862, 1.422, 6.991], [7.681, 3.499, 3.147], [3.182, 4.612, 0.42], [9.458, 3.519, 8.642], [10.039, 4.791, 3.757], [10.734, 2.095, 4.42], [1.596, 0.17, 3.962], [2.904, 1.759, 11.005], [4.846, 11.026, 4.527], [0.615, 3.705, 6.842], [5.49, 4.893, 6.248], [7.77, 7.126, 8.335], [5.027, 8.054, 9.701], [2.797, 2.794, 8.523], [2.014, 9.995, 10.531], [4.206, 7.313, 7.146], [10.381, 8.781, 0.174], [5.423, 7.552, 4.667], [3.092, 8.722, 3.63], [3.338, 10.965, 1.929], [8.105, 6.273, 4.185], [8.876, 9.651, 2.63], [9.116, 0.404, 9.658], [2.829, 6.066, 9.047]], "Sr": [[3.402, 9.724, 6.15], [7.521, 8.692, 4.526], [8.256, 4.723, 1.117], [4.892, 3.228, 10.089], [7.219, 9.882, 0.871], [2.354, 2.182, 2.229], [0.395, 10.883, 8.584], [7.415, 4.86, 7.793], [8.811, 1.226, 2.936], [1.558, 6.352, 6.934], [1.677, 6.752, 2.787]]}}, "run_times": ["melt and quench on the learned potential PET-MAD-S 1.6 (with VASP's single points, to correct its pressure), 6 runs (97 to 102 atoms): 4,958 to 7,842 s each on 4 vCPUs (AMD EPYC, Intel Xeon).", "r²SCAN+rVV10 relaxation in VASP, 6 runs (97 to 102 atoms): 307 to 474 s each on 16 vCPUs (AMD EPYC).", "r²SCAN response to a field in VASP, 4 runs (97 to 102 atoms): 677 to 1,333 s each on 16 vCPUs (AMD EPYC, Intel Xeon).", "r²SCAN+rVV10 force constants in VASP, 4 runs (97 to 102 atoms): 432 to 881 s each on 16 vCPUs (AMD EPYC, Intel Xeon).", "r²SCAN+rVV10 elastic constants in VASP, 6 runs (97 to 102 atoms): 624 to 979 s each on 16 vCPUs (AMD EPYC, Intel Xeon).", "HSE06 levels in VASP, 4 runs (97 to 102 atoms): 143 to 194 s each on 16 vCPUs (AMD EPYC).", "r²SCAN optical spectrum in VASP, 4 runs (97 to 102 atoms): 350 to 749 s each on 16 vCPUs (AMD EPYC, Intel Xeon)."]}